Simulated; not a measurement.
{"formula": "ZnScRhO4", "space_group": "Imma", "property": "lattice thermal conductivity", "of": {"temperature_K": 600}, "method": {"name": "the phonons' Boltzmann equation with three-phonon, four-phonon and isotope scattering, and wave-like tunnelling between branches, on forces from r²SCAN", "program": "The DFT code, phono3py 4.13 and FourPhonon 1.3, with our own scripts for the force constants", "known_error": "In our test of r²SCAN near 300 K on 44 crystals that are bonded in three dimensions, it lay typically 13% above single crystals' measured values and 50% above polycrystals', and one in ten was off by a factor of 2."}, "notes": ["The conductivity is a mean over directions, for the perfect lattice as it is at 0 K, whether or not that survives to this temperature.", "The force constants were fitted to the forces in 100 randomly displaced supercells, with Born charges found by perturbation theory with r²SCAN.", "The strongest bonds set the cubic forces' share, which says little of a loosely held atom.", "The carriers' medians are weighted by the heat that each mode carries, and that of the free path needn't be the product of the other two. These medians follow whichever modes still carry the heat, so more scattering can raise them.", "Branches are counted from the lowest at each wavevector.", "The phonons' mesh has 490 wavevectors, and a listed mode's share of the heat is that of all its equivalent wavevectors together. The modes nearest Γ also stand for the longer waves that the mesh misses, so their shares, and those of the lowest frequencies, depend on the mesh.", "Tunnelling between branches is in the conductivity, and is left out of the shares of the heat and of the medians.", "The crystal is taken as perfectly ordered, and any mixing of its elements on one kind of site, as in a solid solution, would usually lower the conductivity, and greatly if their masses differ widely.", "An element's sites are numbered in the order in which the structure lists them.", "Wavevectors q are in the reciprocal axes of the conventional cell.", "The remaining notes are on the crystal's structure and ground state.", "The gap of an oxide of Zn, Cd, In or tetravalent Sn in r²SCAN is often half the real one."], "structure": {"cell": {"a": 6.128, "b": 6.156, "c": 8.406}, "sites": [["Zn", "4e", 0, 0.25, 0.6168], ["Sc", "4a", 0, 0, 0], ["Rh", "4c", 0.25, 0.25, 0.25], ["O", "8h", 0, 0.0238, 0.2514], ["O", "8i", 0.2301, 0.25, 0.0042]], "relaxed_in": "r²SCAN", "starting_structure": "a calculated one from the Alexandria database"}, "values": {"conductivity_W_per_m_K": 11, "conductivity_by_axis_W_per_m_K": {"a": 12, "b": 11, "c": 9.4}, "isotopically_pure_conductivity_W_per_m_K": 11, "conductivity_in_100_nm_grains_W_per_m_K": 6.7, "conductivity_by_axis_within_one_100_nm_grain_W_per_m_K": {"a": 7.6, "b": 7.5, "c": 5.2}, "frequency_below_which_heat_is_carried_in_100_nm_grains_cm-1": {"50%": 90, "90%": 271}, "percent_of_heat_by_the_lowest_three_branches_in_100_nm_grains": 65, "lattice_thermal_diffusivity_mm2_per_s": 3.3, "isochoric_heat_capacity_MJ_per_m3_K": 3.39, "heat_carriers": {"median_free_path_nm": 57, "median_speed_km_per_s": 3.1, "median_lifetime_ps": 15, "percent_of_heat_capacity_that_carries_half_the_heat": 0.74}, "frequency_below_which_heat_is_carried_cm-1": {"50%": 68, "90%": 210}, "percent_of_heat_by_frequency_cm-1": {"0 to 50": 33, "50 to 100": 40, "100 to 150": 9, "150 to 200": 6, "200 to 250": 4, "250 to 300": 3, "over 300": 5}, "percent_of_heat_by_branch": {"1": 31, "2": 32, "3": 16, "4": 1, "5": 1, "6": 1, "7 to 42": 19}, "modes_that_carry_the_most_heat": [{"branch": 2, "at": "q = (1/7, 0, 0)", "equivalent_wavevectors": 2, "frequency_cm-1": 25, "speed_km_per_s": 3.2, "lifetime_ps": 160, "percent_of_heat": 3.1}, {"branch": 2, "at": "q = (0, 0, 1/5)", "equivalent_wavevectors": 2, "frequency_cm-1": 25, "speed_km_per_s": 3.1, "lifetime_ps": 150, "percent_of_heat": 2.8}, {"branch": 3, "at": "q = (1/7, 0, 0)", "equivalent_wavevectors": 2, "frequency_cm-1": 56, "speed_km_per_s": 7.0, "lifetime_ps": 28, "percent_of_heat": 2.6}, {"branch": 2, "at": "q = (1/7, 1/7, 1/5)", "equivalent_wavevectors": 8, "frequency_cm-1": 48, "speed_km_per_s": 3.5, "lifetime_ps": 34, "percent_of_heat": 2.4}, {"branch": 1, "at": "q = (1/7, 1/7, 0)", "equivalent_wavevectors": 4, "frequency_cm-1": 34, "speed_km_per_s": 3.1, "lifetime_ps": 80, "percent_of_heat": 2.4}, {"branch": 1, "at": "q = (0, 0, 1/5)", "equivalent_wavevectors": 2, "frequency_cm-1": 24, "speed_km_per_s": 3.1, "lifetime_ps": 130, "percent_of_heat": 2.4}, {"branch": 1, "at": "q = (0, 1/7, 0)", "equivalent_wavevectors": 2, "frequency_cm-1": 23, "speed_km_per_s": 3.0, "lifetime_ps": 140, "percent_of_heat": 2.3}, {"branch": 2, "at": "q = (0, 1/7, 0)", "equivalent_wavevectors": 2, "frequency_cm-1": 25, "speed_km_per_s": 3.2, "lifetime_ps": 120, "percent_of_heat": 2.2}], "heat_capacity_weighted_anharmonic_linewidth_percent_of_frequency": 2.1, "cubic_forces_at_classical_thermal_displacements_percent_of_harmonic": 24, "four_phonon_percent_of_heat_carrying_phonons_scattering": 12, "tunnelling_percent_of_conductivity": 5}, "ground_state": {"method": "r²SCAN", "program": "dft", "energy_above_hull_meV_per_atom": 5, "magnetic_order": "none"}, "notes_on_the_results": {"notes": ["The conductivity would be 13% higher without four-phonon scattering, and unchanged in the relaxation-time approximation.", "Our own correction for the longest sound waves, which phono3py's mesh samples poorly, gives 15% of the conductivity.", "The grains' walls are taken to scatter every phonon. The conductivity in grains includes 0.51 W/(m K) of tunnelling, which was calculated again with the walls' scattering added to the modes' widths. The values by axis within one grain include tunnelling.", "Tunnelling isn't calculated again for the mean values without four-phonon scattering and with one isotope of each element, but is held at 0.51 W/(m K).", "By the fitted force constants, the lowest optical mode at Γ is 126 cm⁻¹, with 43% of its kinetic energy on Zn, 42% on Sc and 11% on O; and the lowest mode of the waves that double the cell, at q = (0, 1/2, 1/2), is 87 cm⁻¹, moving the atoms mostly along a, with 42% of its kinetic energy on Rh, 21% on O (11% on O1 and 10% on O2), 18% on Sc and 18% on Zn. A mode can be low because its atoms are heavy, so these shares needn't show which atom is held most loosely.", "A separate calculation of its harmonic spectrum, by frozen waves, found no imaginary mode at its own wavevectors."]}, "run_times": {"this_property": ["Drawing of randomly displaced supercells: 2 s on 4 vCPUs (Intel Xeon).", "r²SCAN single point, 88 runs: from 7 s (56 atoms, 2×2×2 k-mesh) to 18 s (70 atoms, 9 k-points) on 16 vCPUs, summing to 18 min.", "r²SCAN single point, 16 runs (42 atoms, 12 k-points): 19 to 26 s each on 4 vCPUs (AMD EPYC), summing to 5.9 min.", "r²SCAN DFPT permittivity and Born charges with their ground state (14 atoms, 5×5×5 k-mesh, further k-points of its own for the field's response): 37 s on 16 vCPUs (AMD EPYC).", "phono3py and FourPhonon, phonon Boltzmann transport with three-phonon scattering and randomly sampled four-phonon processes, after a fit of force constants to given forces (14 atoms, 490 three-phonon q-points): 3.6 min on 16 vCPUs (AMD EPYC).", "Together these used 6.3 vCPU-hours."]}}